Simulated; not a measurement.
{"material": "amorphous SiO₂/largely crystalline HfO₂ with an oxide layer of 75% Gd and 25% Ge", "family": "dipole layers between amorphous silica and largely crystalline hafnia", "design": {"dopant": "Ge", "codopant": "Gd", "share": 75}, "added_cations_1e14_per_cm2": {"Gd": 5.44, "Ge": 1.81}, "method": "Learned potentials made this structure. NEP89 quenched the two films, and PET-MAD relaxed them, and then, with every mass set to 25 u, melted the middle of the stack at 5000 K, held it at 3200 K for 4.5 ps, cooled it to 1400 K in 9 ps and then to 100 K, and relaxed it. r²SCAN in VASP at 420 eV (PAW, Γ point, dipole correction) then relaxed it for up to 12 steps, towards 0.12 eV/Å. Atoms tagged 0 stayed where the potentials put them, and those tagged 2 moved as one body. A threshold shift is the vacuum step of a blank, which is the same stack with a layer of HfO₂, less this stack's. The learned potential is poor for open 4f shells, so it melted Y in place of Gd, and only the DFT relaxation tells the two apart. There Gd is trivalent, with its 4f electrons held in the core, so their levels are left out of the gap. Our DFT code has no PAW file of Eu, Gd or Yb with 4f in the core, so VASP calculated these cells. The undoped ones are our DFT code's.", "check_against_measurements": "This method missed its check: for six elements, differences between mean shifts were 0.32 V off, where 0.25 was allowed and predicting no change gives 0.44. That supports a large change's direction, and not its size. The other quantities are unchecked. Measured with Gd alone, in other stacks: about −0.35 V from a cap of unknown dose, though +0.11 V without the gate's silicon overlayer (Caraveo-Frescas et al., Applied Physics Letters, 2012). No measured shift was compared for Ge.", "limits": "There is no silicon channel, gate metal or fixed charge, and the layer was put at the interface by hand. The potentials have no explicit long-range electrostatics. PET-MAD's energies favour large dipoles more than r²SCAN's do, so it probably exaggerates differences between layers. The slab's free faces can set its gap. The melt's height is fixed by an assumed volume for each oxide, which the added thickness mostly repeats.", "note": "This is one small glass. Its step scatters from glass to glass by 0.6 to 1.2 V, depending on the layer, so only the mean of many is a prediction. A state's shares are of its weight inside VASP's PAW spheres, and another division would give other shares.", "zero_of_the_shifts": "The blank only adds HfO₂ to HfO₂, which should shift nothing, yet its vacuum step lies 0.26 ± 0.05 V from that of the stack with no layer, for an unknown cause. So the zero of these shifts is unsure by about that much, and those from the blank were mostly more negative than the measured ones.", "threshold_shift_of_all_cells_V": {"mean": -0.382, "standard_error": 0.074, "cells": 127, "mean_from_the_stack_with_no_layer": -0.122}, "r2SCAN": {"vacuum_step_hafnia_less_silica_eV": -1.024, "slab_gap_eV": 4.06, "highest_filled_state_shares": {"O": 0.86, "Si": 0.0, "Hf": 0.1, "Ge": 0.0, "Gd": 0.03}, "lowest_empty_state_shares": {"O": 0.14, "Si": 0.0, "Hf": 0.85, "Ge": 0.0, "Gd": 0.01}, "threshold_shift_V": -0.872, "largest_force_left_eV_per_angstrom": 0.078, "dopants": {"Gd": {"effective_coordination_number": 4.56, "oxygen_bond_angstrom": 2.257, "share_of_its_oxygens_on_Si": 0.41, "share_of_its_oxygens_on_Hf": 0.48}, "Ge": {"effective_coordination_number": 3.93, "oxygen_bond_angstrom": 1.757, "share_of_its_oxygens_on_Si": 0.12, "share_of_its_oxygens_on_Hf": 0.62}}, "Si_O_Si_bridges": 43, "oxygens_on_one_Si": 11, "O_O_bonds": 0}, "structure_from_the_learned_potentials": {"cell_angstrom": [10.5, 10.5, 29.0], "elements": "O O O O Si Si O Si Si Si Si O O Si O O O O Si O O O Si O O O Si Si O Si Si Si Si O O O O Si O O O Si O Si O O O O Si O O O O O O Si Si O Si O O O O O Si O O O O Si O O Hf O O O O O O O O O O O O O O Hf O Hf O Hf O O Hf O O O O O Hf Hf O Hf O O O O O Hf O Hf Hf Hf O Hf O Hf O Hf O O O O O O Hf Hf Hf O Hf O O O Hf Hf Hf O O O O Hf Hf O O Ge Gd Gd Gd Gd O O O O O O Ge Gd O O O O Gd O O", "tags": "111001101011111101001001001001000101011101111011100000110100111010100101112111121122211222112212121121212222222112221212121211122212112121121112111111111111111111111", "positions_angstrom": [[1.859, 4.399, 11.004], [3.726, 5.501, 12.691], [5.39, 3.63, 11.87], [1.158, 9.436, 7.188], [10.282, 9.322, 7.994], [8.989, 8.548, 13.069], [1.364, 9.632, 11.599], [3.871, 9.848, 6.502], [1.399, 3.52, 12.303], [7.702, 5.45, 6.453], [3.548, 0.279, 9.441], [3.96, 7.061, 10.593], [0.98, 6.845, 10.105], [8.607, 1.012, 12.145], [1.932, 7.322, 12.458], [10.318, 3.737, 12.161], [6.388, 6.367, 6.254], [9.981, 0.988, 11.243], [8.786, 3.986, 8.846], [4.925, 8.612, 6.332], [10.242, 4.595, 9.283], [4.45, 1.598, 8.823], [5.206, 7.167, 7.015], [8.412, 2.39, 13.039], [5.641, 7.363, 8.58], [8.546, 9.056, 5.414], [3.501, 7.02, 12.176], [4.771, 2.083, 7.31], [7.656, 3.997, 5.719], [1.157, 5.242, 9.786], [1.164, 9.407, 5.576], [3.706, 4.853, 7.91], [9.131, 0.048, 5.817], [4.848, 4.946, 9.131], [3.899, 6.18, 6.975], [7.914, 3.414, 10.047], [9.299, 10.493, 7.447], [7.118, 6.264, 12.356], [0.358, 2.23, 20.095], [9.735, 8.156, 14.484], [9.624, 7.906, 7.533], [0.638, 8.278, 10.884], [6.078, 5.746, 13.444], [9.031, 3.924, 13.073], [4.431, 10.422, 10.745], [0.422, 7.996, 5.168], [2.036, 0.815, 9.797], [7.512, 7.818, 12.842], [5.243, 6.413, 9.829], [3.931, 3.467, 7.078], [6.352, 2.299, 7.178], [4.395, 0.877, 6.267], [0.125, 0.099, 5.11], [2.744, 9.601, 5.317], [8.238, 9.254, 16.477], [1.123, 0.701, 11.184], [9.46, 7.758, 5.898], [7.148, 0.785, 11.435], [7.792, 2.586, 6.524], [8.871, 6.288, 5.678], [6.484, 6.38, 10.863], [8.302, 5.187, 12.346], [9.855, 7.974, 11.854], [8.246, 1.367, 5.535], [9.712, 9.122, 15.881], [8.867, 2.793, 7.736], [1.73, 1.912, 12.13], [2.251, 5.004, 8.609], [7.91, 5.144, 8.059], [4.989, 4.548, 13.122], [3.472, 9.816, 8.09], [0.03, 9.176, 9.581], [1.76, 2.388, 18.699], [3.056, 5.773, 20.115], [1.412, 9.412, 23.887], [5.646, 9.455, 19.849], [0.354, 6.175, 19.554], [8.225, 0.565, 18.453], [5.529, 2.29, 19.754], [6.655, 5.914, 23.89], [3.078, 9.369, 20.151], [5.361, 9.964, 14.771], [1.727, 7.662, 22.07], [9.47, 9.417, 23.837], [9.467, 5.921, 23.844], [10.204, 0.098, 15.263], [3.064, 2.525, 20.234], [5.508, 0.664, 23.458], [4.257, 4.171, 21.877], [8.099, 5.917, 22.368], [6.426, 6.25, 16.133], [6.761, 6.002, 17.983], [4.257, 0.664, 21.872], [6.983, 4.166, 22.074], [1.819, 5.772, 18.306], [6.982, 0.665, 22.074], [5.67, 0.405, 17.582], [4.213, 5.924, 23.835], [8.315, 2.62, 20.102], [3.694, 1.661, 15.933], [5.511, 4.166, 23.461], [4.464, 0.592, 19.757], [6.981, 7.666, 22.076], [4.508, 4.168, 19.662], [1.73, 0.664, 22.07], [9.509, 0.666, 21.884], [9.469, 2.415, 23.839], [6.656, 9.416, 23.89], [1.728, 4.168, 22.064], [2.845, 9.413, 22.354], [4.214, 9.417, 23.827], [9.697, 0.541, 19.767], [4.38, 7.707, 19.669], [0.265, 0.664, 23.465], [9.508, 4.168, 21.885], [5.507, 7.665, 23.462], [0.713, 5.728, 16.483], [0.265, 4.165, 23.465], [8.439, 4.603, 17.956], [0.262, 7.663, 23.468], [0.442, 3.996, 18.346], [1.411, 5.91, 23.888], [8.335, 9.377, 20.256], [1.412, 2.418, 23.881], [8.411, 5.855, 20.324], [2.922, 0.705, 18.412], [9.538, 4.21, 19.823], [2.848, 5.916, 22.356], [8.097, 9.416, 22.366], [4.214, 2.416, 23.826], [7.132, 9.347, 18.301], [6.656, 2.415, 23.886], [5.744, 4.187, 18.024], [8.148, 7.546, 18.395], [8.099, 2.415, 22.364], [9.517, 7.645, 19.831], [2.846, 2.417, 22.352], [4.807, 3.697, 14.43], [0.32, 9.291, 19.538], [9.51, 7.662, 21.884], [3.002, 4.05, 18.056], [1.906, 9.415, 18.095], [9.842, 4.251, 16.5], [4.257, 7.664, 21.874], [4.461, 8.03, 13.029], [4.515, 0.193, 16.174], [3.133, 3.67, 15.621], [7.07, 2.433, 18.143], [1.374, 6.274, 14.387], [4.821, 7.533, 15.579], [0.448, 8.659, 16.825], [9.402, 4.462, 14.56], [1.803, 4.11, 13.761], [5.551, 6.012, 19.748], [3.168, 6.13, 15.502], [0.898, 2.749, 16.169], [10.272, 1.396, 16.375], [5.616, 9.78, 12.591], [3.413, 9.348, 16.543], [2.742, 7.562, 18.301], [0.442, 0.798, 17.922], [8.626, 10.129, 13.066], [6.109, 2.442, 10.392], [5.536, 7.878, 17.896], [8.841, 2.379, 16.553]]}, "structure_after_r2SCAN": {"cell_angstrom": [10.5, 10.5, 29.0], "elements": "O O O O Si Si O Si Si Si Si O O Si O O O O Si O O O Si O O O Si Si O Si Si Si Si O O O O Si O O O Si O Si O O O O Si O O O O O O Si Si O Si O O O O O Si O O O O Si O O Hf O O O O O O O O O O O O O O Hf O Hf O Hf O O Hf O O O O O Hf Hf O Hf O O O O O Hf O Hf Hf Hf O Hf O Hf O Hf O O O O O O Hf Hf Hf O Hf O O O Hf Hf Hf O O O O Hf Hf O O Ge Gd Gd Gd Gd O O O O O O Ge Gd O O O O Gd O O", "tags": "111001101011111101001001001001000101011101111011100000110100111010100101112111121122211222112212121121212222222112221212121211122212112121121112111111111111111111111", "positions_angstrom": [[1.77, 4.377, 10.971], [3.534, 5.485, 12.636], [5.298, 3.677, 11.829], [1.158, 9.436, 7.188], [10.282, 9.322, 7.994], [8.867, 8.457, 12.913], [1.3, 9.628, 11.603], [3.871, 9.848, 6.502], [1.248, 3.467, 12.213], [7.702, 5.45, 6.453], [3.5, 0.288, 9.418], [3.858, 6.978, 10.484], [0.917, 6.821, 9.984], [8.517, 0.922, 11.99], [1.759, 7.312, 12.226], [10.17, 3.693, 12.023], [6.388, 6.367, 6.254], [9.895, 0.94, 11.113], [8.786, 3.986, 8.846], [4.925, 8.612, 6.332], [10.244, 4.557, 9.221], [4.45, 1.598, 8.823], [5.206, 7.167, 7.015], [8.296, 2.278, 12.913], [5.641, 7.363, 8.58], [8.546, 9.056, 5.414], [3.347, 6.98, 12.043], [4.771, 2.083, 7.31], [7.656, 3.997, 5.719], [1.122, 5.233, 9.737], [1.164, 9.407, 5.576], [3.706, 4.853, 7.91], [9.131, 0.048, 5.817], [4.867, 4.909, 9.097], [3.899, 6.18, 6.975], [7.915, 3.428, 10.053], [9.299, 10.493, 7.447], [6.973, 6.208, 12.326], [0.003, 1.917, 19.889], [9.541, 7.949, 14.323], [9.624, 7.906, 7.533], [0.657, 8.204, 10.897], [5.87, 5.781, 13.399], [8.885, 3.815, 12.95], [4.332, 10.39, 10.731], [0.422, 7.996, 5.168], [1.981, 0.811, 9.738], [7.374, 7.766, 12.744], [5.197, 6.386, 9.784], [3.931, 3.467, 7.078], [6.352, 2.299, 7.178], [4.395, 0.877, 6.267], [0.125, 0.099, 5.11], [2.744, 9.601, 5.317], [7.942, 8.965, 16.286], [1.036, 0.654, 11.099], [9.46, 7.758, 5.898], [7.072, 0.725, 11.265], [7.792, 2.586, 6.524], [8.871, 6.288, 5.678], [6.406, 6.338, 10.824], [8.124, 5.111, 12.333], [9.759, 7.906, 11.722], [8.246, 1.367, 5.535], [9.438, 8.853, 15.747], [8.867, 2.793, 7.736], [1.61, 1.874, 12.057], [2.251, 5.004, 8.609], [7.91, 5.144, 8.059], [4.808, 4.546, 13.079], [3.472, 9.816, 8.09], [0.07, 9.169, 9.571], [1.408, 2.103, 18.509], [2.673, 5.467, 19.96], [1.016, 9.107, 23.662], [5.287, 9.161, 19.671], [-0.032, 5.888, 19.41], [7.906, 0.263, 18.227], [5.166, 2.01, 19.558], [6.258, 5.609, 23.664], [2.718, 9.09, 19.93], [5.147, 9.834, 14.69], [1.33, 7.357, 21.845], [9.073, 9.112, 23.612], [9.07, 5.616, 23.619], [9.979, -0.189, 15.125], [2.707, 2.223, 20.036], [5.11, 0.359, 23.233], [3.86, 3.866, 21.652], [7.702, 5.613, 22.142], [6.222, 5.938, 16.018], [6.46, 5.709, 17.872], [3.86, 0.36, 21.647], [6.586, 3.861, 21.849], [1.484, 5.496, 18.235], [6.585, 0.361, 21.848], [5.33, 0.118, 17.476], [3.816, 5.619, 23.61], [7.957, 2.309, 19.883], [3.494, 1.506, 15.804], [5.114, 3.861, 23.236], [4.119, 0.316, 19.556], [6.584, 7.361, 21.851], [4.154, 3.87, 19.48], [1.333, 0.359, 21.845], [9.112, 0.361, 21.658], [9.072, 2.111, 23.613], [6.259, 9.111, 23.664], [1.331, 3.863, 21.839], [2.448, 9.109, 22.128], [3.817, 9.112, 23.602], [9.343, 0.256, 19.564], [4.055, 7.44, 19.475], [-0.132, 0.359, 23.24], [9.112, 3.863, 21.66], [5.11, 7.36, 23.237], [0.526, 5.42, 16.351], [-0.132, 3.86, 23.24], [8.13, 4.315, 17.766], [-0.134, 7.358, 23.243], [0.119, 3.733, 18.222], [1.014, 5.606, 23.663], [7.96, 9.084, 20.039], [1.015, 2.113, 23.656], [8.0, 5.556, 20.094], [2.586, 0.436, 18.216], [9.154, 3.925, 19.625], [2.451, 5.611, 22.131], [7.7, 9.111, 22.141], [3.818, 2.112, 23.601], [6.808, 9.057, 18.136], [6.259, 2.11, 23.66], [5.389, 3.928, 17.857], [7.832, 7.277, 18.198], [7.702, 2.11, 22.139], [9.174, 7.374, 19.637], [2.449, 2.112, 22.126], [4.621, 3.67, 14.364], [-0.045, 9.0, 19.347], [9.113, 7.358, 21.658], [2.666, 3.788, 17.927], [1.601, 9.131, 17.94], [9.597, 3.993, 16.368], [3.86, 7.359, 21.649], [4.283, 7.99, 12.893], [4.185, -0.027, 16.05], [2.893, 3.534, 15.543], [6.718, 2.138, 17.899], [1.141, 6.196, 14.318], [4.699, 7.319, 15.38], [0.157, 8.332, 16.68], [9.249, 4.296, 14.449], [1.612, 4.036, 13.683], [5.154, 5.731, 19.572], [2.959, 6.032, 15.358], [0.658, 2.486, 16.073], [10.007, 1.138, 16.198], [5.526, 9.728, 12.53], [3.084, 9.122, 16.382], [2.413, 7.275, 18.142], [0.114, 0.496, 17.752], [8.523, 10.04, 12.91], [6.068, 2.48, 10.344], [5.241, 7.59, 17.724], [8.589, 2.138, 16.347]]}, "run_times": ["melt and quench of 2 cells with the learned potential PET-MAD, 64 runs (165 atoms): 3,140 to 6,475 s each on 4 vCPUs (AMD EPYC, Intel Xeon).", "r²SCAN relaxation in VASP, 128 runs (165 atoms): 1,196 to 7,557 s each on 16 vCPUs (AMD EPYC, Intel Xeon).", "HSE06 single point in VASP, 4 runs (165 atoms): 1,632 to 2,377 s each on 16 vCPUs (AMD EPYC)."]}